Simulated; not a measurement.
{"formula": "W2SiP", "space_group": "P4mm", "property": "relaxed structure and formation energy", "method": {"name": "r²SCAN", "program": "our DFT code", "known_error": "On compounds other than oxides and halides in our tests, it missed measured formation enthalpies by 0.06 eV per atom and volumes by 1.6% on average. Its competing phases and elements may have used any of our builds. Put on one zero, their energies agreed within 0.13 meV per atom in nine of ten, but about one magnetic run in fifty ended in another state."}, "notes": ["A learned potential took the relaxation's first steps, and DFT finished it. No distortion of lower symmetry was looked for, except any that an order of spins or orbitals brings, so the crystal may be unstable against one.", "The values with spin–orbit coupling rest on a further run, with no atom moved. All the others leave it out. In our tests on six compounds, our DFT code and VASP differed by 0.01 eV per atom on average in the coupling's effect on the formation energy.", "The hull is built from a list of measured and predicted phases of these elements, in the same method. Most of those were relaxed by a learned potential and then loosely by DFT, which in a few left the potential's cell as it was.", "In our tests the cohesive energies of 22 transition metals missed by 0.4 eV per atom on average, and a compound carries its elements' errors in proportion.", "The states at the Fermi level are averaged over about 0.1 eV.", "A label such as W1 counts that element's sites, in the structure's order.", "The formation energy is relative to bcc W, diamond Si and black P (measured enthalpies usually start from red P or else from white P, which lies higher).", "Our list of phases has no other structure of this formula, so none was compared."], "structure": {"cell": {"a": 3.15, "c": 5.599}, "sites": [["W", "1a", 0, 0, 0], ["W", "1b", 0.5, 0.5, 0.3304], ["Si", "1a", 0, 0, 0.537], ["P", "1b", 0.5, 0.5, 0.7965]], "relaxed_in": "r²SCAN", "before_relaxation": {"source": "a calculated one from the Alexandria database", "space_group": "P4mm", "cell": {"a": 3.161, "c": 5.66}, "sites": [["W", "1a", 0, 0, 0], ["W", "1b", 0.5, 0.5, 0.332], ["Si", "1a", 0, 0, 0.5394], ["P", "1b", 0.5, 0.5, 0.7961]]}}, "values": {"formation_energy_eV_per_atom": -0.248, "energy_above_hull_meV_per_atom": 83, "cohesive_energy_eV_per_atom": 6.25, "band_gap_eV": 0.0, "states_at_fermi_level_per_eV_per_atom": 0.27, "unenhanced_sommerfeld_coefficient_mJ_per_K2_per_mol_of_atoms": 0.65, "density_g_per_cm3": 12.76, "volume_Å3_per_atom": 13.89, "magnetic_order": "none", "formation_energy_with_spin_orbit_eV_per_atom": -0.226, "band_gap_with_spin_orbit_eV": 0.0, "states_at_fermi_level_with_spin_orbit_per_eV_per_atom": 0.28, "dimensions_of_bonding": 3, "is_polar": true, "nearest_neighbours_Å": {"W–P": 2.5, "W–Si": 2.51}, "neighbours": {"W1": "4 P at 2.50 Å, 2 Si at 2.59 and 3.01 Å and 8 W (4 at 2.90 and 4 at 3.15 Å)", "W2": "4 Si at 2.51 Å, 2 P at 2.61 and 2.99 Å and 8 W (4 at 2.90 and 4 at 3.15 Å)", "Si": "6 W (4 at 2.51, 1 at 2.59 and 1 at 3.01 Å) and 4 P at 2.66 Å", "P": "6 W (4 at 2.50, 1 at 2.61 and 1 at 2.99 Å) and 4 Si at 2.66 Å"}, "shortest_distances_of_other_pairs_Å": {"Si–Si": 3.15}, "lowest_mixture_of_other_formulas": [{"formula": "WP", "space_group": "P-6m2", "share_of_atoms": 0.5, "formation_energy_eV_per_atom": -0.426, "structure_is_by_analogy": true}, {"formula": "W3Si4", "space_group": "I4/mmm", "share_of_atoms": 0.35, "formation_energy_eV_per_atom": -0.27, "structure_is_from": "Alexandria"}, {"formula": "W2Si", "space_group": "Fddd", "share_of_atoms": 0.15, "formation_energy_eV_per_atom": -0.158, "structure_is_from": "OQMD"}], "energy_above_that_mixture_meV_per_atom": 83}, "notes_on_the_results": {"notes": ["Through its 4 P, W1 shares a face with 1 Si, edges with 4 W and 4 Si, and corners with 12 W (W–P–W 63 to 126°) and 4 Si. Through its 2 P, W2 shares corners with 10 W (W–P–W 63 to 180°) and 8 Si. Through its 4 P, Si shares a face with 1 W, edges with 4 W and 4 Si, and corners with 12 W and 4 Si (Si–P–Si 114°).", "No lower state came from starting with parallel spins."]}, "run_times": {"relaxation_and_ground_state": ["The learned potential PET-MAD, first guess at the structure, which DFT may not use (4 atoms): 10 s on 4 vCPUs (Intel Xeon).", "Our DFT code, r²SCAN single point, 4 runs (4 atoms): from 5 s (576 k-points, light settings) to 9 s (576 k-points, spin-polarised, light settings) on 4 vCPUs (AMD EPYC), summing to 28 s.", "Our DFT code, r²SCAN relaxation (4 atoms, 648 k-points, 6 steps): 10 s on 4 vCPUs (AMD EPYC).", "Our DFT code, r²SCAN relaxation (4 atoms, 3,600 k-points, 5 steps): 10 s on 16 vCPUs (AMD EPYC).", "Our DFT code, r²SCAN single point with band energies (4 atoms, 810 k-points, bands at 342 k-points): 11 s on 4 vCPUs (AMD EPYC).", "Our DFT code, r²SCAN single point with density of states (4 atoms, 2,744 k-points): 18 s on 4 vCPUs (AMD EPYC).", "Our DFT code, r²SCAN+SOC single point with density of states (4 atoms, 2,744 k-points): 15 s on 16 vCPUs (AMD EPYC).", "Together these used 12 vCPU-minutes."]}}